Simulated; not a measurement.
{"formula": "C10H8ClCuN2S", "space_group": "P-1", "property": "infrared spectrum", "method": {"name": "r²SCAN+rVV10, from the harmonic vibrations at Γ and the Born charges, with the response to a field in r²SCAN", "program": "dft", "known_error": "In our tests of r²SCAN on 200 measured infrared and Raman lines of 41 crystals, half of the frequencies were within 1.6% and nine in ten within 7%, soft ones worst, but no intensity was compared with a measurement."}, "notes": ["By symmetry, the optical modes are 69Ag, seen in Raman spectra alone; and 66Au, seen in infrared spectra alone.", "Only a few kinds of bond are examined in naming a mode's motion, so it may also stretch others.", "The lines are at their harmonic, transverse frequencies. Stability away from Γ wasn't calculated. Intensities are areas, averaged over directions and for a mole of the formula as it's written. A relative one has the largest as 100, and is null where symmetry forbids the line. Only the main shares of the kinetic energy are given.", "Harmonic stretches of bonds to H lie several per cent above the real ones.", "The remaining notes are on the crystal's structure and ground state.", "r²SCAN binds monovalent Cu in halides too weakly against divalent Cu and the metal, by 0.3 to 0.5 eV for each Cu atom in our tests against measurement. So it makes the real CuCl, CuBr and CuI unstable, and halides with less Cu too stable.", "r²SCAN+rVV10 puts Cu's and Ag's filled d levels too high, so such a compound's gap is typically 0.6 to 1.1 eV too narrow, and can close."], "values": {"infrared_active_lines": 66, "strongest_line_cm-1": 1479, "its_intensity_km_per_mol": 261, "total_intensity_km_per_mol": 2749, "highest_polar_longitudinal_frequency_cm-1": 3227, "lines": [{"frequency_cm-1": 56, "symmetry": "Ag", "relative_intensity": null, "raman_active": true, "kinetic_energy": "C 44%, Cu 29%, S 16%"}, {"frequency_cm-1": 59, "symmetry": "Ag", "relative_intensity": null, "raman_active": true, "kinetic_energy": "C 57%, Cu 17%"}, {"frequency_cm-1": 62, "symmetry": "Ag", "relative_intensity": null, "raman_active": true, "kinetic_energy": "Cu 37%, C 33%, Cl 19%"}, {"frequency_cm-1": 74, "symmetry": "Au", "relative_intensity": 1, "raman_active": false, "kinetic_energy": "C 71%", "motion": "turns C₁₀H₈N₂S groups"}, {"frequency_cm-1": 77, "symmetry": "Ag", "relative_intensity": null, "raman_active": true, "kinetic_energy": "C 43%, Cu 35%"}, {"frequency_cm-1": 81, "symmetry": "Au", "relative_intensity": 2, "raman_active": false, "kinetic_energy": "C 43%, Cu 27%"}, {"frequency_cm-1": 87, "symmetry": "Ag", "relative_intensity": null, "raman_active": true, "kinetic_energy": "C 61%, Cu 21%"}, {"frequency_cm-1": 95, "symmetry": "Au", "relative_intensity": 2, "raman_active": false, "kinetic_energy": "C 38%, Cu 27%, S 19%"}, {"frequency_cm-1": 104, "symmetry": "Au", "relative_intensity": 0, "raman_active": false, "kinetic_energy": "C 72%", "motion": "turns C₁₀H₈N₂S groups"}, {"frequency_cm-1": 104, "symmetry": "Ag", "relative_intensity": null, "raman_active": true, "kinetic_energy": "C 35%, Cl 31%, Cu 16%"}, {"frequency_cm-1": 107, "symmetry": "Ag", "relative_intensity": null, "raman_active": true, "kinetic_energy": "C 36%, Cl 32%, S 20%"}, {"frequency_cm-1": 112, "symmetry": "Au", "relative_intensity": 5, "raman_active": false, "kinetic_energy": "Cl 61%, Cu 27%"}, {"frequency_cm-1": 117, "symmetry": "Ag", "relative_intensity": null, "raman_active": true, "kinetic_energy": "S 43%, C 30%"}, {"frequency_cm-1": 124, "symmetry": "Au", "relative_intensity": 4, "raman_active": false, "kinetic_energy": "S 32%, C 31%, Cu 24%"}, {"frequency_cm-1": 128, "symmetry": "Ag", "relative_intensity": null, "raman_active": true, "kinetic_energy": "C 59%, Cu 16%"}, {"frequency_cm-1": 132, "symmetry": "Ag", "relative_intensity": null, "raman_active": true, "kinetic_energy": "C 45%, Cu 25%"}, {"frequency_cm-1": 144, "symmetry": "Ag", "relative_intensity": null, "raman_active": true, "kinetic_energy": "C 58%", "motion": "bends C₁₀H₈N₂S groups"}, {"frequency_cm-1": 144, "symmetry": "Au", "relative_intensity": 1, "raman_active": false, "kinetic_energy": "C 66%, H 15%"}, {"frequency_cm-1": 148, "symmetry": "Au", "relative_intensity": 11, "raman_active": false, "kinetic_energy": "C 45%, Cu 22%, Cl 15%"}, {"frequency_cm-1": 158, "symmetry": "Au", "relative_intensity": 9, "raman_active": false, "kinetic_energy": "Cl 41%, C 33%"}, {"frequency_cm-1": 170, "symmetry": "Ag", "relative_intensity": null, "raman_active": true, "kinetic_energy": "C 30%, Cl 30%, Cu 17%"}, {"frequency_cm-1": 178, "symmetry": "Au", "relative_intensity": 13, "raman_active": false, "kinetic_energy": "C 38%, Cl 35%"}, {"frequency_cm-1": 185, "symmetry": "Ag", "relative_intensity": null, "raman_active": true, "kinetic_energy": "C 37%, Cl 30%, Cu 23%"}, {"frequency_cm-1": 186, "symmetry": "Ag", "relative_intensity": null, "raman_active": true, "kinetic_energy": "C 40%, Cl 27%", "motion": "bends C₁₀H₈N₂S groups"}, {"frequency_cm-1": 193, "symmetry": "Au", "relative_intensity": 1, "raman_active": false, "kinetic_energy": "C 39%, Cu 25%, N 17%"}, {"frequency_cm-1": 209, "symmetry": "Ag", "relative_intensity": null, "raman_active": true, "kinetic_energy": "C 44%, N 19%, S 17%", "motion": "bends C₁₀H₈N₂S groups"}, {"frequency_cm-1": 210, "symmetry": "Au", "relative_intensity": 2, "raman_active": false, "kinetic_energy": "C 41%, N 22%", "motion": "bends C₁₀H₈N₂S groups"}, {"frequency_cm-1": 217, "symmetry": "Au", "relative_intensity": 32, "raman_active": false, "kinetic_energy": "Cl 68%, Cu 27%"}, {"frequency_cm-1": 241, "symmetry": "Ag", "relative_intensity": null, "raman_active": true, "kinetic_energy": "Cl 69%, Cu 21%"}, {"frequency_cm-1": 301, "symmetry": "Ag", "relative_intensity": null, "raman_active": true, "kinetic_energy": "C 44%, S 34%", "motion": "bends C₁₀H₈N₂S groups"}, {"frequency_cm-1": 307, "symmetry": "Au", "relative_intensity": 5, "raman_active": false, "kinetic_energy": "C 48%, S 31%", "motion": "bends C₁₀H₈N₂S groups"}, {"frequency_cm-1": 308, "symmetry": "Au", "relative_intensity": 4, "raman_active": false, "kinetic_energy": "C 63%", "motion": "bends C₁₀H₈N₂S groups"}, {"frequency_cm-1": 314, "symmetry": "Ag", "relative_intensity": null, "raman_active": true, "kinetic_energy": "C 57%, S 15%", "motion": "bends C₁₀H₈N₂S groups"}, {"frequency_cm-1": 345, "symmetry": "Ag", "relative_intensity": null, "raman_active": true, "kinetic_energy": "C 62%, H 15%", "motion": "bends C₁₀H₈N₂S groups"}, {"frequency_cm-1": 350, "symmetry": "Au", "relative_intensity": 0, "raman_active": false, "kinetic_energy": "C 55%, S 23%", "motion": "bends C₁₀H₈N₂S groups"}, {"frequency_cm-1": 405, "symmetry": "Au", "relative_intensity": 3, "raman_active": false, "kinetic_energy": "C 54%, S 21%", "motion": "bends C₁₀H₈N₂S groups"}, {"frequency_cm-1": 406, "symmetry": "Ag", "relative_intensity": null, "raman_active": true, "kinetic_energy": "C 57%, S 17%", "motion": "bends C₁₀H₈N₂S groups"}, {"frequency_cm-1": 428, "symmetry": "Au", "relative_intensity": 4, "raman_active": false, "kinetic_energy": "C 45%, N 35%, H 18%", "motion": "bends C₁₀H₈N₂S groups"}, {"frequency_cm-1": 436, "symmetry": "Ag", "relative_intensity": null, "raman_active": true, "kinetic_energy": "C 44%, N 34%, H 16%", "motion": "bends C₁₀H₈N₂S groups"}, {"frequency_cm-1": 474, "symmetry": "Ag", "relative_intensity": null, "raman_active": true, "kinetic_energy": "C 50%, S 40%", "motion": "bends C₁₀H₈N₂S groups"}, {"frequency_cm-1": 475, "symmetry": "Au", "relative_intensity": 7, "raman_active": false, "kinetic_energy": "C 51%, S 37%", "motion": "bends C₁₀H₈N₂S groups"}, {"frequency_cm-1": 487, "symmetry": "Au", "relative_intensity": 14, "raman_active": false, "kinetic_energy": "C 65%, H 21%", "motion": "bends C₁₀H₈N₂S groups"}, {"frequency_cm-1": 489, "symmetry": "Ag", "relative_intensity": null, "raman_active": true, "kinetic_energy": "C 67%, H 23%", "motion": "bends C₁₀H₈N₂S groups"}, {"frequency_cm-1": 525, "symmetry": "Au", "relative_intensity": 2, "raman_active": false, "kinetic_energy": "C 48%, N 37%", "motion": "bends C₁₀H₈N₂S groups"}, {"frequency_cm-1": 526, "symmetry": "Ag", "relative_intensity": null, "raman_active": true, "kinetic_energy": "C 48%, N 36%", "motion": "bends C₁₀H₈N₂S groups"}, {"frequency_cm-1": 570, "symmetry": "Au", "relative_intensity": 8, "raman_active": false, "kinetic_energy": "C 69%, H 23%", "motion": "bends C₁₀H₈N₂S groups"}, {"frequency_cm-1": 574, "symmetry": "Ag", "relative_intensity": null, "raman_active": true, "kinetic_energy": "C 69%, H 23%", "motion": "bends C₁₀H₈N₂S groups"}, {"frequency_cm-1": 637, "symmetry": "Au", "relative_intensity": 0, "raman_active": false, "kinetic_energy": "C 71%, N 22%", "motion": "bends C₁₀H₈N₂S groups"}, {"frequency_cm-1": 637, "symmetry": "Ag", "relative_intensity": null, "raman_active": true, "kinetic_energy": "C 71%, N 22%", "motion": "bends C₁₀H₈N₂S groups"}, {"frequency_cm-1": 647, "symmetry": "Au", "relative_intensity": 3, "raman_active": false, "kinetic_energy": "C 79%", "motion": "bends C₁₀H₈N₂S groups"}, {"frequency_cm-1": 648, "symmetry": "Ag", "relative_intensity": null, "raman_active": true, "kinetic_energy": "C 80%", "motion": "bends C₁₀H₈N₂S groups"}, {"frequency_cm-1": 709, "symmetry": "Au", "relative_intensity": 8, "raman_active": false, "kinetic_energy": "C 67%, N 18%", "motion": "bends C₁₀H₈N₂S groups"}, {"frequency_cm-1": 711, "symmetry": "Ag", "relative_intensity": null, "raman_active": true, "kinetic_energy": "C 66%, N 19%", "motion": "bends C₁₀H₈N₂S groups"}, {"frequency_cm-1": 727, "symmetry": "Au", "relative_intensity": 12, "raman_active": false, "kinetic_energy": "C 71%"}, {"frequency_cm-1": 728, "symmetry": "Ag", "relative_intensity": null, "raman_active": true, "kinetic_energy": "C 73%"}, {"frequency_cm-1": 760, "symmetry": "Au", "relative_intensity": 39, "raman_active": false, "kinetic_energy": "H 68%, C 24%", "motion": "bends C₁₀H₈N₂S groups"}, {"frequency_cm-1": 761, "symmetry": "Ag", "relative_intensity": null, "raman_active": true, "kinetic_energy": "C 54%, H 29%, N 16%", "motion": "bends C₁₀H₈N₂S groups"}, {"frequency_cm-1": 763, "symmetry": "Au", "relative_intensity": 12, "raman_active": false, "kinetic_energy": "C 58%, H 26%, N 16%", "motion": "bends C₁₀H₈N₂S groups"}, {"frequency_cm-1": 773, "symmetry": "Ag", "relative_intensity": null, "raman_active": true, "kinetic_energy": "H 67%, C 25%", "motion": "bends C₁₀H₈N₂S groups"}, {"frequency_cm-1": 785, "symmetry": "Ag", "relative_intensity": null, "raman_active": true, "kinetic_energy": "C 72%, H 16%", "motion": "bends C₁₀H₈N₂S groups"}, {"frequency_cm-1": 787, "symmetry": "Au", "relative_intensity": 5, "raman_active": false, "kinetic_energy": "C 76%", "motion": "bends C₁₀H₈N₂S groups"}, {"frequency_cm-1": 795, "symmetry": "Ag", "relative_intensity": null, "raman_active": true, "kinetic_energy": "H 63%, C 34%", "motion": "bends C₁₀H₈N₂S groups"}, {"frequency_cm-1": 797, "symmetry": "Au", "relative_intensity": 25, "raman_active": false, "kinetic_energy": "H 68%, C 29%", "motion": "bends C₁₀H₈N₂S groups"}, {"frequency_cm-1": 870, "symmetry": "Ag", "relative_intensity": null, "raman_active": true, "kinetic_energy": "H 77%, C 23%", "motion": "bends C₁₀H₈N₂S groups"}, {"frequency_cm-1": 875, "symmetry": "Au", "relative_intensity": 4, "raman_active": false, "kinetic_energy": "H 77%, C 22%", "motion": "bends C₁₀H₈N₂S groups"}, {"frequency_cm-1": 910, "symmetry": "Au", "relative_intensity": 1, "raman_active": false, "kinetic_energy": "H 77%, C 23%", "motion": "bends C₁₀H₈N₂S groups"}, {"frequency_cm-1": 915, "symmetry": "Ag", "relative_intensity": null, "raman_active": true, "kinetic_energy": "H 78%, C 21%", "motion": "bends C₁₀H₈N₂S groups"}, {"frequency_cm-1": 953, "symmetry": "Au", "relative_intensity": 1, "raman_active": false, "kinetic_energy": "H 76%, C 24%", "motion": "bends C₁₀H₈N₂S groups"}, {"frequency_cm-1": 953, "symmetry": "Ag", "relative_intensity": null, "raman_active": true, "kinetic_energy": "H 75%, C 24%", "motion": "bends C₁₀H₈N₂S groups"}, {"frequency_cm-1": 988, "symmetry": "Au", "relative_intensity": 2, "raman_active": false, "kinetic_energy": "H 71%, C 29%", "motion": "bends C₁₀H₈N₂S groups"}, {"frequency_cm-1": 991, "symmetry": "Ag", "relative_intensity": null, "raman_active": true, "kinetic_energy": "H 71%, C 28%", "motion": "bends C₁₀H₈N₂S groups"}, {"frequency_cm-1": 1017, "symmetry": "Au", "relative_intensity": 1, "raman_active": false, "kinetic_energy": "C 44%, H 33%, N 22%"}, {"frequency_cm-1": 1018, "symmetry": "Ag", "relative_intensity": null, "raman_active": true, "kinetic_energy": "C 46%, H 31%, N 23%"}, {"frequency_cm-1": 1023, "symmetry": "Au", "relative_intensity": 5, "raman_active": false, "kinetic_energy": "H 53%, C 35%", "motion": "bends C₁₀H₈N₂S groups"}, {"frequency_cm-1": 1025, "symmetry": "Ag", "relative_intensity": null, "raman_active": true, "kinetic_energy": "H 66%, C 28%", "motion": "bends C₁₀H₈N₂S groups"}, {"frequency_cm-1": 1026, "symmetry": "Au", "relative_intensity": 4, "raman_active": false, "kinetic_energy": "H 69%, C 27%", "motion": "bends C₁₀H₈N₂S groups"}, {"frequency_cm-1": 1027, "symmetry": "Ag", "relative_intensity": null, "raman_active": true, "kinetic_energy": "H 60%, C 31%", "motion": "bends C₁₀H₈N₂S groups"}, {"frequency_cm-1": 1038, "symmetry": "Ag", "relative_intensity": null, "raman_active": true, "kinetic_energy": "C 68%, N 23%", "motion": "bends C₁₀H₈N₂S groups"}, {"frequency_cm-1": 1039, "symmetry": "Au", "relative_intensity": 20, "raman_active": false, "kinetic_energy": "C 67%, N 23%", "motion": "bends C₁₀H₈N₂S groups"}, {"frequency_cm-1": 1061, "symmetry": "Au", "relative_intensity": 7, "raman_active": false, "kinetic_energy": "C 57%, H 38%"}, {"frequency_cm-1": 1061, "symmetry": "Ag", "relative_intensity": null, "raman_active": true, "kinetic_energy": "C 59%, H 37%"}, {"frequency_cm-1": 1072, "symmetry": "Ag", "relative_intensity": null, "raman_active": true, "kinetic_energy": "H 49%, C 41%", "motion": "bends C₁₀H₈N₂S groups"}, {"frequency_cm-1": 1072, "symmetry": "Au", "relative_intensity": 12, "raman_active": false, "kinetic_energy": "H 47%, C 44%", "motion": "bends C₁₀H₈N₂S groups"}, {"frequency_cm-1": 1097, "symmetry": "Ag", "relative_intensity": null, "raman_active": true, "kinetic_energy": "C 72%, H 23%"}, {"frequency_cm-1": 1104, "symmetry": "Au", "relative_intensity": 61, "raman_active": false, "kinetic_energy": "C 64%, H 29%"}, {"frequency_cm-1": 1118, "symmetry": "Au", "relative_intensity": 2, "raman_active": false, "kinetic_energy": "H 57%, C 33%", "motion": "bends C₁₀H₈N₂S groups"}, {"frequency_cm-1": 1119, "symmetry": "Ag", "relative_intensity": null, "raman_active": true, "kinetic_energy": "H 59%, C 29%", "motion": "bends C₁₀H₈N₂S groups"}, {"frequency_cm-1": 1149, "symmetry": "Au", "relative_intensity": 79, "raman_active": false, "kinetic_energy": "H 71%, C 21%", "motion": "bends C₁₀H₈N₂S groups"}, {"frequency_cm-1": 1150, "symmetry": "Ag", "relative_intensity": null, "raman_active": true, "kinetic_energy": "H 67%, C 24%", "motion": "bends C₁₀H₈N₂S groups"}, {"frequency_cm-1": 1161, "symmetry": "Au", "relative_intensity": 4, "raman_active": false, "kinetic_energy": "H 91%", "motion": "bends C₁₀H₈N₂S groups"}, {"frequency_cm-1": 1162, "symmetry": "Ag", "relative_intensity": null, "raman_active": true, "kinetic_energy": "H 91%", "motion": "bends C₁₀H₈N₂S groups"}, {"frequency_cm-1": 1186, "symmetry": "Ag", "relative_intensity": null, "raman_active": true, "kinetic_energy": "H 67%, C 31%", "motion": "bends C₁₀H₈N₂S groups"}, {"frequency_cm-1": 1189, "symmetry": "Au", "relative_intensity": 6, "raman_active": false, "kinetic_energy": "H 61%, C 37%", "motion": "bends C₁₀H₈N₂S groups"}, {"frequency_cm-1": 1255, "symmetry": "Au", "relative_intensity": 14, "raman_active": false, "kinetic_energy": "C 55%, H 42%"}, {"frequency_cm-1": 1256, "symmetry": "Ag", "relative_intensity": null, "raman_active": true, "kinetic_energy": "C 55%, H 42%"}, {"frequency_cm-1": 1284, "symmetry": "Au", "relative_intensity": 12, "raman_active": false, "kinetic_energy": "C 51%, N 25%, H 23%"}, {"frequency_cm-1": 1284, "symmetry": "Ag", "relative_intensity": null, "raman_active": true, "kinetic_energy": "C 51%, N 26%, H 23%"}, {"frequency_cm-1": 1293, "symmetry": "Au", "relative_intensity": 23, "raman_active": false, "kinetic_energy": "H 43%, C 29%, N 28%"}, {"frequency_cm-1": 1293, "symmetry": "Ag", "relative_intensity": null, "raman_active": true, "kinetic_energy": "H 44%, C 29%, N 27%"}, {"frequency_cm-1": 1311, "symmetry": "Ag", "relative_intensity": null, "raman_active": true, "kinetic_energy": "N 40%, C 38%, H 23%", "motion": "stretches C–N antisymmetrically"}, {"frequency_cm-1": 1311, "symmetry": "Au", "relative_intensity": 5, "raman_active": false, "kinetic_energy": "N 39%, C 37%, H 24%", "motion": "stretches C–N antisymmetrically"}, {"frequency_cm-1": 1334, "symmetry": "Au", "relative_intensity": 12, "raman_active": false, "kinetic_energy": "C 54%, H 34%"}, {"frequency_cm-1": 1336, "symmetry": "Ag", "relative_intensity": null, "raman_active": true, "kinetic_energy": "C 54%, H 35%"}, {"frequency_cm-1": 1432, "symmetry": "Au", "relative_intensity": 68, "raman_active": false, "kinetic_energy": "H 47%, C 45%"}, {"frequency_cm-1": 1433, "symmetry": "Ag", "relative_intensity": null, "raman_active": true, "kinetic_energy": "H 47%, C 45%"}, {"frequency_cm-1": 1457, "symmetry": "Au", "relative_intensity": 45, "raman_active": false, "kinetic_energy": "C 58%, H 34%"}, {"frequency_cm-1": 1459, "symmetry": "Ag", "relative_intensity": null, "raman_active": true, "kinetic_energy": "C 58%, H 34%"}, {"frequency_cm-1": 1476, "symmetry": "Ag", "relative_intensity": null, "raman_active": true, "kinetic_energy": "C 54%, H 42%"}, {"frequency_cm-1": 1479, "symmetry": "Au", "relative_intensity": 100, "raman_active": false, "kinetic_energy": "C 55%, H 42%"}, {"frequency_cm-1": 1484, "symmetry": "Ag", "relative_intensity": null, "raman_active": true, "kinetic_energy": "C 52%, H 40%"}, {"frequency_cm-1": 1485, "symmetry": "Au", "relative_intensity": 78, "raman_active": false, "kinetic_energy": "C 52%, H 40%"}, {"frequency_cm-1": 1550, "symmetry": "Ag", "relative_intensity": null, "raman_active": true, "kinetic_energy": "C 83%", "motion": "stretches C–C antisymmetrically"}, {"frequency_cm-1": 1553, "symmetry": "Au", "relative_intensity": 80, "raman_active": false, "kinetic_energy": "C 84%", "motion": "stretches C–C antisymmetrically"}, {"frequency_cm-1": 1582, "symmetry": "Au", "relative_intensity": 9, "raman_active": false, "kinetic_energy": "C 80%", "motion": "stretches C–C"}, {"frequency_cm-1": 1582, "symmetry": "Ag", "relative_intensity": null, "raman_active": true, "kinetic_energy": "C 80%", "motion": "stretches C–C"}, {"frequency_cm-1": 1625, "symmetry": "Au", "relative_intensity": 27, "raman_active": false, "kinetic_energy": "C 86%", "motion": "stretches C–C"}, {"frequency_cm-1": 1628, "symmetry": "Ag", "relative_intensity": null, "raman_active": true, "kinetic_energy": "C 87%", "motion": "stretches C–C"}, {"frequency_cm-1": 1636, "symmetry": "Au", "relative_intensity": 55, "raman_active": false, "kinetic_energy": "C 84%", "motion": "stretches C–C"}, {"frequency_cm-1": 1637, "symmetry": "Ag", "relative_intensity": null, "raman_active": true, "kinetic_energy": "C 84%", "motion": "stretches C–C"}, {"frequency_cm-1": 3152, "symmetry": "Ag", "relative_intensity": null, "raman_active": true, "kinetic_energy": "H 92%", "motion": "stretches C–H"}, {"frequency_cm-1": 3152, "symmetry": "Au", "relative_intensity": 7, "raman_active": false, "kinetic_energy": "H 92%", "motion": "stretches C–H"}, {"frequency_cm-1": 3167, "symmetry": "Au", "relative_intensity": 7, "raman_active": false, "kinetic_energy": "H 92%", "motion": "stretches C–H"}, {"frequency_cm-1": 3167, "symmetry": "Ag", "relative_intensity": null, "raman_active": true, "kinetic_energy": "H 92%", "motion": "stretches C–H"}, {"frequency_cm-1": 3170, "symmetry": "Ag", "relative_intensity": null, "raman_active": true, "kinetic_energy": "H 92%", "motion": "stretches C–H"}, {"frequency_cm-1": 3171, "symmetry": "Au", "relative_intensity": 27, "raman_active": false, "kinetic_energy": "H 92%", "motion": "stretches C–H"}, {"frequency_cm-1": 3174, "symmetry": "Au", "relative_intensity": 15, "raman_active": false, "kinetic_energy": "H 91%", "motion": "stretches C–H"}, {"frequency_cm-1": 3174, "symmetry": "Ag", "relative_intensity": null, "raman_active": true, "kinetic_energy": "H 91%", "motion": "stretches C–H"}, {"frequency_cm-1": 3191, "symmetry": "Ag", "relative_intensity": null, "raman_active": true, "kinetic_energy": "H 91%", "motion": "stretches C–H"}, {"frequency_cm-1": 3192, "symmetry": "Au", "relative_intensity": 4, "raman_active": false, "kinetic_energy": "H 91%", "motion": "stretches C–H"}, {"frequency_cm-1": 3193, "symmetry": "Ag", "relative_intensity": null, "raman_active": true, "kinetic_energy": "H 91%", "motion": "stretches C–H"}, {"frequency_cm-1": 3194, "symmetry": "Au", "relative_intensity": 6, "raman_active": false, "kinetic_energy": "H 92%", "motion": "stretches C–H"}, {"frequency_cm-1": 3202, "symmetry": "Au", "relative_intensity": 14, "raman_active": false, "kinetic_energy": "H 92%", "motion": "stretches C–H"}, {"frequency_cm-1": 3202, "symmetry": "Ag", "relative_intensity": null, "raman_active": true, "kinetic_energy": "H 92%", "motion": "stretches C–H"}, {"frequency_cm-1": 3226, "symmetry": "Ag", "relative_intensity": null, "raman_active": true, "kinetic_energy": "H 91%", "motion": "stretches C–H"}, {"frequency_cm-1": 3226, "symmetry": "Au", "relative_intensity": 7, "raman_active": false, "kinetic_energy": "H 91%", "motion": "stretches C–H"}]}, "structure": {"cell": {"a": 7.583, "b": 8.58, "c": 9.324, "alpha": 70.62, "beta": 69.68, "gamma": 63.66}, "sites": [["N", "2i", 0.0454, 0.2314, 0.1683], ["N", "2i", 0.2124, 0.7221, 0.6021], ["H", "2i", 0.0952, 0.4651, 0.6188], ["H", "2i", 0.1803, 0.6166, 0.1715], ["H", "2i", 0.2748, 0.1931, 0.9696], ["H", "2i", 0.3607, 0.8841, 0.2203], ["H", "2i", 0.38, 0.43, 0.9667], ["H", "2i", 0.3534, 0.6642, 0.7781], ["H", "2i", 0.357, 0.1385, 0.6903], ["H", "2i", 0.3588, 0.2486, 0.4027], ["Cu", "2i", 0.0086, 0.9793, 0.8335], ["C", "2i", 0.0094, 0.5363, 0.7128], ["C", "2i", 0.0512, 0.6749, 0.7191], ["C", "2i", 0.1458, 0.5067, 0.1715], ["C", "2i", 0.1996, 0.7913, 0.4474], ["C", "2i", 0.197, 0.2734, 0.0576], ["C", "2i", 0.2524, 0.4071, 0.0564], ["C", "2i", 0.3658, 0.8339, 0.3424], ["C", "2i", 0.3663, 0.7111, 0.6536], ["C", "2i", 0.4774, 0.2409, 0.4469], ["C", "2i", 0.4776, 0.1796, 0.6066], ["S", "2i", 0.0117, 0.1703, 0.6058], ["Cl", "2i", 0.2673, 0.9031, 0.9519]], "relaxed_in": "r²SCAN+rVV10", "starting_structure": "a measured one from the Crystallography Open Database"}, "ground_state": {"method": "r²SCAN+rVV10", "program": "dft", "energy_above_hull_meV_per_atom": 254, "magnetic_order": "none"}, "notes_on_the_results": {"notes": ["The Born charges, as means over directions and each element's atoms, are −0.52 for N, 0.16 for H, 0.63 for Cu, 0.10 for C, −0.67 for S and −1.22 for Cl. A line's dipole needn't follow from the mean Born charges, since their principal values run from −1.16 to 0.03 for N, from 0.05 to 1.18 for Cu, from −1.38 to 2.50 for C, from −1.61 to 0.06 for S and from −1.68 to −0.77 for Cl.", "The remaining notes are on the crystal's structure and ground state.", "Its volume ends 6% smaller than in the measured structure from which it began. The calculation leaves out thermal and zero-point expansion."]}, "run_times": {"this_property": ["r²SCAN+rVV10 finite-difference Γ-point phonons with their ground state (46 atoms, 48 k-points): 31 min on 16 vCPUs (Intel Xeon).", "r²SCAN DFPT permittivity and Born charges with their ground state (46 atoms, 48 k-points, further k-points of its own for the field's response): 49 s on 16 vCPUs (Intel Xeon).", "Together these used 8.5 vCPU-hours."]}}